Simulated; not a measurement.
{"formula": "C34H42Cl2N2", "space_group": "P-1", "property": "electric field gradients and quadrupole couplings", "method": {"name": "r²SCAN+rVV10", "program": "dft", "known_error": "In our tests on 74 crystals, 83 quadrupole couplings of various elements lay typically 10% from the measured ones, and within 25% four times in five, though small ones can be far off."}, "notes": ["The gradients are for atoms at rest. Vzz is the tensor's principal value of largest size. A coupling is the size of eQVzz/h, for the isotope's tabulated quadrupole moment Q (Stone, IAEA, INDC(NDS)-0833, 2021). A site's number counts its element's sites in the structure's order.", "Our tests had no ²H, and no ¹⁴N in a molecule. Where water or a CH₃, NH₃ or NH₄ group turns, a measured coupling is an average, and can be far smaller.", "The remaining notes are on the crystal's structure and ground state.", "In a crystal of molecules, the gap in r²SCAN+rVV10 was typically 35 to 45% narrower than by G₀W₀ in our tests."], "caution": "Some of these results are doubtful; see the notes after them.", "values": {"sites": {"C1": {"Vzz_1e21_V_per_m2": 0.153, "asymmetry": 0.92}, "C2": {"Vzz_1e21_V_per_m2": 1.38, "asymmetry": 0.63}, "C3": {"Vzz_1e21_V_per_m2": -0.33, "asymmetry": 0.99}, "C4": {"Vzz_1e21_V_per_m2": -0.24, "asymmetry": 0.36}, "C5": {"Vzz_1e21_V_per_m2": 2.79, "asymmetry": 0.13}, "C6": {"Vzz_1e21_V_per_m2": 2.11, "asymmetry": 0.08}, "C7": {"Vzz_1e21_V_per_m2": 2.73, "asymmetry": 0.25}, "C8": {"Vzz_1e21_V_per_m2": 0.48, "asymmetry": 0.53}, "C9": {"Vzz_1e21_V_per_m2": -0.28, "asymmetry": 0.85}, "C10": {"Vzz_1e21_V_per_m2": 2.46, "asymmetry": 0.22}, "C11": {"Vzz_1e21_V_per_m2": -0.27, "asymmetry": 0.55}, "C12": {"Vzz_1e21_V_per_m2": 3.09, "asymmetry": 0.08}, "C13": {"Vzz_1e21_V_per_m2": -0.4, "asymmetry": 0.51}, "C14": {"Vzz_1e21_V_per_m2": -0.31, "asymmetry": 0.41}, "C15": {"Vzz_1e21_V_per_m2": -3.6, "asymmetry": 0.73}, "C16": {"Vzz_1e21_V_per_m2": -0.34, "asymmetry": 0.25}, "C17": {"Vzz_1e21_V_per_m2": 2.62, "asymmetry": 0.27}, "H1": {"Vzz_1e21_V_per_m2": 2.72, "asymmetry": 0.01, "isotope": "2H", "quadrupole_coupling_size_MHz": 0.188, "highest_NQR_line_MHz": 0.141}, "H2": {"Vzz_1e21_V_per_m2": 2.84, "asymmetry": 0.07, "isotope": "2H", "quadrupole_coupling_size_MHz": 0.197, "highest_NQR_line_MHz": 0.151}, "H3": {"Vzz_1e21_V_per_m2": 2.67, "asymmetry": 0.03, "isotope": "2H", "quadrupole_coupling_size_MHz": 0.185, "highest_NQR_line_MHz": 0.14}, "H4": {"Vzz_1e21_V_per_m2": 3.55, "asymmetry": 0.2, "isotope": "2H", "quadrupole_coupling_size_MHz": 0.245, "highest_NQR_line_MHz": 0.196}, "H5": {"Vzz_1e21_V_per_m2": 2.71, "asymmetry": 0.01, "isotope": "2H", "quadrupole_coupling_size_MHz": 0.187, "highest_NQR_line_MHz": 0.141}, "H6": {"Vzz_1e21_V_per_m2": 2.73, "asymmetry": 0.01, "isotope": "2H", "quadrupole_coupling_size_MHz": 0.188, "highest_NQR_line_MHz": 0.142}, "H7": {"Vzz_1e21_V_per_m2": 2.73, "asymmetry": 0.01, "isotope": "2H", "quadrupole_coupling_size_MHz": 0.189, "highest_NQR_line_MHz": 0.142}, "H8": {"Vzz_1e21_V_per_m2": 2.54, "asymmetry": 0.03, "isotope": "2H", "quadrupole_coupling_size_MHz": 0.175, "highest_NQR_line_MHz": 0.133}, "H9": {"Vzz_1e21_V_per_m2": 2.7, "asymmetry": 0.01, "isotope": "2H", "quadrupole_coupling_size_MHz": 0.187, "highest_NQR_line_MHz": 0.141}, "H10": {"Vzz_1e21_V_per_m2": 2.89, "asymmetry": 0.07, "isotope": "2H", "quadrupole_coupling_size_MHz": 0.2, "highest_NQR_line_MHz": 0.153}, "H11": {"Vzz_1e21_V_per_m2": 2.74, "asymmetry": 0.01, "isotope": "2H", "quadrupole_coupling_size_MHz": 0.19, "highest_NQR_line_MHz": 0.143}, "H12": {"Vzz_1e21_V_per_m2": 2.75, "asymmetry": 0.01, "isotope": "2H", "quadrupole_coupling_size_MHz": 0.19, "highest_NQR_line_MHz": 0.143}, "H13": {"Vzz_1e21_V_per_m2": 2.72, "asymmetry": 0.01, "isotope": "2H", "quadrupole_coupling_size_MHz": 0.188, "highest_NQR_line_MHz": 0.142}, "H14": {"Vzz_1e21_V_per_m2": 2.71, "asymmetry": 0.01, "isotope": "2H", "quadrupole_coupling_size_MHz": 0.187, "highest_NQR_line_MHz": 0.141}, "H15": {"Vzz_1e21_V_per_m2": 2.9, "asymmetry": 0.05, "isotope": "2H", "quadrupole_coupling_size_MHz": 0.2, "highest_NQR_line_MHz": 0.153}, "H16": {"Vzz_1e21_V_per_m2": 2.74, "asymmetry": 0.01, "isotope": "2H", "quadrupole_coupling_size_MHz": 0.189, "highest_NQR_line_MHz": 0.142}, "H17": {"Vzz_1e21_V_per_m2": 2.86, "asymmetry": 0.03, "isotope": "2H", "quadrupole_coupling_size_MHz": 0.198, "highest_NQR_line_MHz": 0.15}, "H18": {"Vzz_1e21_V_per_m2": 2.74, "asymmetry": 0.0, "isotope": "2H", "quadrupole_coupling_size_MHz": 0.189, "highest_NQR_line_MHz": 0.142}, "H19": {"Vzz_1e21_V_per_m2": 2.76, "asymmetry": 0.01, "isotope": "2H", "quadrupole_coupling_size_MHz": 0.191, "highest_NQR_line_MHz": 0.143}, "H20": {"Vzz_1e21_V_per_m2": 2.74, "asymmetry": 0.01, "isotope": "2H", "quadrupole_coupling_size_MHz": 0.19, "highest_NQR_line_MHz": 0.142}, "H21": {"Vzz_1e21_V_per_m2": 2.75, "asymmetry": 0.01, "isotope": "2H", "quadrupole_coupling_size_MHz": 0.19, "highest_NQR_line_MHz": 0.143}, "N": {"Vzz_1e21_V_per_m2": -10.6, "asymmetry": 0.18, "isotope": "14N", "quadrupole_coupling_size_MHz": 5.22, "highest_NQR_line_MHz": 4.15}, "Cl": {"Vzz_1e21_V_per_m2": 34.7, "asymmetry": 0.11, "Vzz_axis": "towards a neighbouring C", "isotope": "35Cl", "quadrupole_coupling_size_MHz": 68.6, "highest_NQR_line_MHz": 34.4}}}, "structure": {"cell": {"a": 6.253, "b": 10.129, "c": 10.949, "alpha": 83.44, "beta": 81.84, "gamma": 83.48}, "sites": [["C", "2i", 0.001, 0.334, 0.3489], ["C", "2i", 0.0395, 0.9241, 0.5034], ["C", "2i", 0.0412, 0.5238, 0.7134], ["C", "2i", 0.0557, 0.5286, 0.8509], ["C", "2i", 0.1116, 0.8203, 0.3011], ["C", "2i", 0.1838, 0.7496, 0.6636], ["C", "2i", 0.1843, 0.8927, 0.3853], ["C", "2i", 0.1995, 0.7514, 0.8022], ["C", "2i", 0.2415, 0.6099, 0.8648], ["C", "2i", 0.2363, 0.7965, 0.1884], ["C", "2i", 0.2555, 0.4575, 0.6521], ["C", "2i", 0.3871, 0.9416, 0.3544], ["C", "2i", 0.3976, 0.6817, 0.6019], ["C", "2i", 0.4412, 0.5397, 0.6647], ["C", "2i", 0.4375, 0.8457, 0.1609], ["C", "2i", 0.4559, 0.5449, 0.8025], ["C", "2i", 0.4857, 0.0818, 0.757], ["H", "2i", 0.0147, 0.3382, 0.4471], ["H", "2i", 0.046, 0.218, 0.6764], ["H", "2i", 0.0475, 0.801, 0.8467], ["H", "2i", 0.0606, 0.9405, 0.6819], ["H", "2i", 0.0923, 0.5337, 0.2967], ["H", "2i", 0.0845, 0.427, 0.8958], ["H", "2i", 0.0978, 0.4265, 0.1028], ["H", "2i", 0.1077, 0.1277, 0.4919], ["H", "2i", 0.1553, 0.2856, 0.3065], ["H", "2i", 0.1775, 0.7407, 0.1235], ["H", "2i", 0.2526, 0.6139, 0.9631], ["H", "2i", 0.2456, 0.4494, 0.5542], ["H", "2i", 0.2881, 0.3559, 0.6963], ["H", "2i", 0.3308, 0.8108, 0.812], ["H", "2i", 0.3288, 0.0434, 0.7803], ["H", "2i", 0.3891, 0.6788, 0.5031], ["H", "2i", 0.4489, 0.9993, 0.4168], ["H", "2i", 0.4058, 0.5077, 0.3796], ["H", "2i", 0.4116, 0.3972, 0.1866], ["H", "2i", 0.4911, 0.4441, 0.8475], ["H", "2i", 0.4707, 0.2579, 0.3912], ["N", "2i", 0.1499, 0.8909, 0.6132], ["Cl", "2i", 0.4012, 0.1839, 0.9785]], "relaxed_in": "r²SCAN+rVV10", "starting_structure": "a measured one from the Crystallography Open Database"}, "ground_state": {"method": "r²SCAN+rVV10", "program": "dft", "energy_above_hull_meV_per_atom": 142, "magnetic_order": "none"}, "notes_on_the_results": {"notes": ["By Löwdin's projections, Cl's p orbital along the axis of Vzz holds 1.28 electrons, and the two across it 1.94 each on average. These counts move charge from anions to cations, so they compare only between sites with like neighbours, and to about 0.03 electron. In our tests such counts followed large changes of a gradient, but not always those of about 10%.", "Where the asymmetry is near 1, Vzz's sign and axis say little."]}, "run_times": {"this_property": ["r²SCAN+rVV10 single point with electric field gradients (80 atoms, 64 k-points): 30 s on 16 vCPUs (AMD EPYC).", "r²SCAN+rVV10 single point (80 atoms, 64 k-points): 50 s on 16 vCPUs (AMD EPYC).", "Together these used 21 vCPU-minutes."]}}